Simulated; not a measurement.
{"material": "amorphous SiO₂/largely crystalline HfO₂ with an oxide layer of 75% Th and 25% Al", "family": "dipole layers between amorphous silica and largely crystalline hafnia", "design": {"dopant": "Th", "codopant": "Al", "share": 25}, "added_cations_1e14_per_cm2": {"Al": 1.81, "Th": 5.44}, "method": "Learned potentials made this structure. NEP89 quenched the two films, and PET-MAD relaxed them, and then, with every mass set to 25 u, melted the middle of the stack at 5000 K, held it at 3200 K for 4.5 ps, cooled it to 1400 K in 9 ps and then to 100 K, and relaxed it. r²SCAN at 500 eV (PAW, Γ point, dipole correction) then relaxed it for up to 12 steps, towards 0.12 eV/Å. Atoms tagged 0 stayed where the potentials put them, and those tagged 2 moved as one body. The undoped stacks' and crystalline oxides' values were calculated beforehand in the DFT code, with the same PAW files. A threshold shift is the vacuum step of a blank, which is the same stack with a layer of HfO₂, less this stack's.", "check_against_measurements": "This method missed its check: for six elements, differences between mean shifts were 0.32 V off, where 0.25 was allowed and predicting no change gives 0.44. That supports a large change's direction, and not its size. The other quantities are unchecked. Measured with Al alone, in other stacks: +40 mV for each 10¹⁴/cm² (Suarez-Segovia et al., IEEE Electron Device Letters), and +0.12 V for 0.56 nm of its oxide (Zheng et al., IEEE Transactions on Electron Devices, 2022). No measured shift was compared for Th.", "limits": "There is no silicon channel, gate metal or fixed charge, and the layer was put at the interface by hand. The potentials have no explicit long-range electrostatics. PET-MAD's energies favour large dipoles more than r²SCAN's do, so it probably exaggerates differences between layers. The slab's free faces can set its gap. The melt's height is fixed by an assumed volume for each oxide, which the added thickness mostly repeats.", "note": "This is one small glass. Its step scatters from glass to glass by 0.6 to 1.2 V, depending on the layer, so only the mean of many is a prediction. A state's shares are as the DFT code divides it among the atoms, and another division would give other shares.", "zero_of_the_shifts": "The blank only adds HfO₂ to HfO₂, which should shift nothing, yet its vacuum step lies 0.26 ± 0.05 V from that of the stack with no layer, for an unknown cause. So the zero of these shifts is unsure by about that much, and those from the blank were mostly more negative than the measured ones. This layer's mean shift is negative from the blank and positive from the stack with no layer, so the calculation doesn't show which way it moves a threshold.", "threshold_shift_of_all_cells_V": {"mean": -0.252, "standard_error": 0.064, "cells": 127, "mean_from_the_stack_with_no_layer": 0.019}, "r2SCAN": {"vacuum_step_hafnia_less_silica_eV": -2.296, "slab_gap_eV": 4.018, "highest_filled_state_shares": {"Si": 0.01, "O": 0.89, "Hf": 0.01, "Al": 0.01, "Th": 0.08}, "lowest_empty_state_shares": {"Si": 0.0, "O": 0.4, "Hf": 0.6, "Al": 0.0, "Th": 0.0}, "threshold_shift_V": 0.602, "largest_force_left_eV_per_angstrom": 0.117, "dopants": {"Al": {"effective_coordination_number": 4.29, "oxygen_bond_angstrom": 1.798, "share_of_its_oxygens_on_Si": 0.57, "share_of_its_oxygens_on_Hf": 0.0}, "Th": {"effective_coordination_number": 5.27, "oxygen_bond_angstrom": 2.33, "share_of_its_oxygens_on_Si": 0.48, "share_of_its_oxygens_on_Hf": 0.36}}, "Si_O_Si_bridges": 39, "oxygens_on_one_Si": 18, "O_O_bonds": 0}, "structure_from_the_learned_potentials": {"cell_angstrom": [10.5, 10.5, 29.0], "elements": "Si O O O O O Si O O O O O Si Si O Si O O O Si O O O Si O Si Si Si O O Si Si O Si Si Si O O O Si Si O Si O O Si O O O O O Si O Si O O O O Si O Si O Si O O O O O O O O O O O O O O O Hf Hf O O O O O Hf Hf Hf Hf O O O O O O O Hf O Hf Hf O Hf O Hf Hf O O O O O Hf O O O O O O Hf O O O Hf O O Hf Hf O Hf O O Hf O Hf Hf O Hf O O O O O O Hf Hf Al O O O O Th O Th O O O O O Th Th O O Th O Th O O Al", "tags": "11011111001111111000010010000111011000100000100000101010101000101110011111122212122121211121221121222221222111211212211212111112221221221112221111111111111111111111111", "positions_angstrom": [[0.477, 1.427, 11.38], [1.93, 7.659, 12.31], [5.498, 1.942, 7.578], [0.199, 7.278, 15.019], [8.937, 4.456, 13.452], [3.731, 7.634, 9.826], [2.507, 6.789, 9.202], [0.206, 2.733, 12.316], [8.62, 5.064, 6.478], [3.021, 6.167, 7.784], [2.076, 1.123, 11.458], [5.411, 2.151, 15.448], [4.882, 8.597, 10.394], [10.102, 4.272, 12.372], [1.951, 8.155, 16.539], [6.932, 7.568, 12.565], [5.501, 8.071, 11.84], [2.45, 4.68, 5.575], [6.457, 4.384, 7.807], [3.416, 8.642, 6.039], [3.221, 0.674, 7.218], [8.271, 5.991, 9.021], [1.993, 8.897, 6.835], [6.089, 3.212, 6.756], [9.449, 4.703, 10.939], [8.752, 9.887, 7.1], [2.376, 6.126, 6.269], [6.188, 8.374, 7.59], [5.011, 3.895, 5.752], [3.872, 1.699, 9.682], [6.416, 7.43, 15.69], [3.672, 1.008, 11.126], [9.232, 0.253, 5.801], [8.751, 6.141, 10.59], [2.075, 6.073, 11.913], [0.744, 7.982, 7.362], [3.233, 3.182, 7.571], [9.786, 8.64, 7.273], [1.164, 7.656, 8.888], [7.53, 5.58, 7.594], [8.826, 3.444, 6.379], [0.48, 1.343, 7.418], [0.002, 1.269, 5.858], [3.533, 9.895, 5.009], [2.054, 5.732, 10.321], [3.462, 3.5, 5.971], [7.404, 2.807, 5.908], [4.726, 8.61, 6.972], [8.807, 0.345, 8.419], [3.287, 2.171, 5.064], [1.266, 5.59, 16.924], [3.953, 1.818, 8.12], [6.493, 6.976, 14.047], [2.821, 0.724, 5.612], [3.502, 5.63, 12.482], [9.991, 2.781, 5.452], [4.496, 1.706, 12.268], [9.069, 2.975, 7.921], [1.549, 6.748, 15.773], [6.768, 6.92, 7.172], [9.789, 1.638, 8.478], [0.836, 6.633, 6.431], [4.713, 1.653, 16.798], [7.237, 9.408, 6.926], [4.141, 9.953, 10.902], [10.435, 1.803, 9.921], [0.869, 5.262, 12.642], [3.229, 7.18, 5.358], [1.272, 0.677, 5.098], [9.728, 7.344, 11.081], [4.115, 2.762, 17.936], [6.02, 8.656, 9.217], [3.563, 10.476, 18.527], [8.035, 1.949, 16.169], [8.832, 0.028, 18.193], [10.063, 5.25, 23.942], [2.006, 5.256, 23.981], [7.574, 3.508, 22.173], [7.703, 1.771, 18.18], [0.858, 0.0, 23.562], [1.54, 3.63, 18.484], [10.1, 3.5, 21.985], [2.007, 8.75, 23.981], [9.269, 8.75, 20.361], [4.808, 5.262, 23.923], [2.614, 8.709, 18.411], [3.438, 8.755, 22.447], [10.436, 3.387, 19.978], [5.107, 7.166, 19.879], [9.696, 10.04, 14.924], [4.809, 1.761, 23.925], [8.811, 5.214, 20.217], [10.1, 7.002, 21.985], [4.849, 7.007, 21.965], [1.267, 7.363, 19.123], [2.091, 9.857, 14.008], [8.691, 5.258, 22.469], [8.905, 4.779, 16.415], [8.691, 1.758, 22.469], [0.858, 7.003, 23.564], [7.576, 7.01, 22.174], [6.099, 0.01, 23.557], [4.808, 8.759, 23.921], [5.092, 0.075, 19.835], [0.86, 3.502, 23.564], [2.32, 0.002, 22.163], [4.848, 3.505, 21.968], [6.705, 6.092, 16.582], [0.829, 1.797, 16.888], [3.694, 5.037, 20.224], [6.101, 3.509, 23.556], [0.961, 1.612, 19.93], [9.03, 6.98, 18.145], [7.248, 5.26, 23.986], [8.932, 1.766, 20.292], [2.323, 3.505, 22.166], [10.063, 8.758, 23.941], [9.989, 6.892, 19.926], [6.195, 5.535, 19.525], [2.01, 1.751, 23.981], [9.266, 3.38, 18.35], [6.101, 7.01, 23.554], [3.746, 6.947, 18.376], [0.518, 3.412, 14.905], [7.808, 5.24, 18.194], [0.139, 3.8, 16.731], [3.732, 1.875, 20.285], [3.44, 1.754, 22.449], [7.251, 1.761, 23.991], [7.572, 0.011, 22.175], [5.15, 3.413, 19.716], [7.248, 8.761, 23.987], [3.439, 5.257, 22.449], [10.039, 0.076, 19.841], [2.32, 7.005, 22.162], [8.69, 8.76, 22.468], [0.945, 9.937, 18.456], [6.629, 3.537, 18.119], [6.308, 1.715, 19.904], [4.847, 0.008, 21.968], [10.068, 1.752, 23.938], [10.099, 10.498, 21.982], [2.256, 5.539, 18.898], [2.27, 1.606, 18.333], [3.605, 4.816, 14.003], [5.342, 10.029, 14.049], [2.796, 6.175, 14.911], [4.912, 7.98, 15.817], [6.089, 8.841, 19.608], [3.822, 8.512, 13.922], [3.575, 8.707, 20.34], [9.751, 8.847, 16.726], [6.894, 2.156, 13.511], [5.314, 4.338, 14.017], [5.875, 0.768, 17.568], [7.431, 6.399, 11.562], [0.828, 5.239, 20.259], [1.608, 1.528, 14.644], [7.324, 0.272, 14.573], [7.95, 8.791, 12.886], [3.243, 1.078, 16.34], [7.394, 3.995, 14.896], [7.558, 8.593, 15.944], [10.37, 8.594, 12.867], [10.288, 0.158, 12.071], [3.177, 3.085, 14.144], [5.001, 2.551, 13.707]]}, "structure_after_r2SCAN": {"cell_angstrom": [10.5, 10.5, 29.0], "elements": "Si O O O O O Si O O O O O Si Si O Si O O O Si O O O Si O Si Si Si O O Si Si O Si Si Si O O O Si Si O Si O O Si O O O O O Si O Si O O O O Si O Si O Si O O O O O O O O O O O O O O O Hf Hf O O O O O Hf Hf Hf Hf O O O O O O O Hf O Hf Hf O Hf O Hf Hf O O O O O Hf O O O O O O Hf O O O Hf O O Hf Hf O Hf O O Hf O Hf Hf O Hf O O O O O O Hf Hf Al O O O O Th O Th O O O O O Th Th O O Th O Th O O Al", "tags": "11011111001111111000010010000111011000100000100000101010101000101110011111122212122121211121221121222221222111211212211212111112221221221112221111111111111111111111111", "positions_angstrom": [[0.431, 1.145, 11.338], [1.986, 7.148, 12.36], [5.498, 1.942, 7.578], [0.171, 6.667, 14.93], [8.864, 4.196, 13.415], [3.71, 7.372, 9.905], [2.444, 6.669, 9.208], [-0.038, 2.348, 12.317], [8.62, 5.064, 6.478], [3.021, 6.167, 7.784], [2.058, 0.977, 11.491], [5.423, 1.704, 15.411], [4.827, 8.413, 10.362], [9.971, 3.919, 12.297], [1.998, 7.509, 16.369], [6.831, 7.255, 12.515], [5.447, 7.879, 11.808], [2.45, 4.68, 5.575], [6.457, 4.384, 7.807], [3.416, 8.642, 6.039], [3.221, 0.674, 7.218], [8.281, 5.912, 9.008], [1.993, 8.897, 6.835], [6.089, 3.212, 6.756], [9.297, 4.366, 10.874], [8.752, 9.887, 7.1], [2.376, 6.126, 6.269], [6.188, 8.374, 7.59], [5.011, 3.895, 5.752], [3.822, 1.62, 9.674], [6.331, 6.906, 15.652], [3.629, 0.802, 11.046], [9.232, 0.253, 5.801], [8.69, 5.856, 10.58], [2.045, 5.6, 11.813], [0.744, 7.982, 7.362], [3.233, 3.182, 7.571], [9.786, 8.64, 7.273], [1.164, 7.635, 8.896], [7.53, 5.58, 7.594], [8.826, 3.444, 6.379], [0.48, 1.343, 7.418], [0.002, 1.269, 5.858], [3.533, 9.895, 5.009], [1.923, 5.514, 10.193], [3.462, 3.5, 5.971], [7.404, 2.807, 5.908], [4.726, 8.61, 6.972], [8.807, 0.345, 8.419], [3.287, 2.171, 5.064], [1.268, 4.948, 16.782], [3.953, 1.818, 8.12], [6.271, 6.646, 13.96], [2.821, 0.724, 5.612], [3.432, 4.954, 12.262], [9.991, 2.781, 5.452], [4.568, 1.33, 12.178], [9.069, 2.975, 7.921], [1.54, 6.105, 15.625], [6.768, 6.92, 7.172], [9.789, 1.638, 8.478], [0.836, 6.633, 6.431], [4.709, 1.065, 16.679], [7.237, 9.408, 6.926], [4.005, 9.751, 10.73], [10.487, 1.673, 9.901], [0.809, 4.81, 12.512], [3.229, 7.18, 5.358], [1.272, 0.677, 5.098], [9.721, 6.983, 11.106], [4.103, 2.125, 17.854], [5.987, 8.554, 9.222], [3.518, 9.794, 18.391], [8.057, 1.362, 16.091], [8.796, -0.629, 18.076], [10.023, 4.545, 23.813], [1.966, 4.551, 23.852], [7.534, 2.803, 22.044], [7.704, 1.135, 18.073], [0.818, -0.705, 23.432], [1.531, 2.956, 18.372], [10.06, 2.795, 21.855], [1.967, 8.044, 23.852], [9.233, 8.056, 20.248], [4.767, 4.557, 23.794], [2.593, 8.021, 18.251], [3.398, 8.05, 22.317], [10.435, 2.674, 19.857], [5.042, 6.504, 19.755], [9.694, 9.446, 14.851], [4.769, 1.056, 23.795], [8.76, 4.549, 20.09], [10.06, 6.297, 21.856], [4.808, 6.302, 21.835], [1.234, 6.679, 18.971], [1.992, 9.344, 13.896], [8.651, 4.553, 22.34], [8.88, 4.165, 16.4], [8.65, 1.053, 22.339], [0.818, 6.298, 23.434], [7.536, 6.305, 22.044], [6.059, -0.695, 23.427], [4.767, 8.054, 23.791], [5.051, -0.59, 19.693], [0.819, 2.796, 23.434], [2.28, -0.703, 22.034], [4.808, 2.8, 21.839], [6.673, 5.518, 16.446], [0.834, 1.161, 16.75], [3.65, 4.36, 20.123], [6.06, 2.804, 23.427], [0.935, 0.903, 19.778], [8.992, 6.346, 18.051], [7.207, 4.554, 23.857], [8.908, 1.067, 20.191], [2.282, 2.8, 22.037], [10.023, 8.053, 23.811], [9.972, 6.209, 19.802], [6.145, 4.892, 19.43], [1.969, 1.046, 23.852], [9.264, 2.657, 18.258], [6.06, 6.304, 23.424], [3.707, 6.25, 18.255], [0.426, 2.836, 14.819], [7.755, 4.63, 18.113], [0.106, 3.163, 16.646], [3.7, 1.173, 20.172], [3.399, 1.049, 22.32], [7.21, 1.056, 23.862], [7.532, -0.694, 22.045], [5.132, 2.746, 19.606], [7.207, 8.056, 23.858], [3.398, 4.552, 22.319], [10.002, -0.622, 19.704], [2.279, 6.3, 22.032], [8.65, 8.055, 22.338], [0.89, 9.209, 18.321], [6.622, 2.901, 18.054], [6.268, 1.039, 19.795], [4.807, -0.697, 21.838], [10.027, 1.046, 23.808], [10.058, 9.793, 21.853], [2.228, 4.858, 18.772], [2.255, 0.942, 18.185], [3.601, 4.258, 13.828], [5.25, 9.616, 14.11], [2.8, 5.58, 14.758], [4.854, 7.476, 15.908], [6.034, 8.169, 19.479], [3.791, 8.04, 13.978], [3.517, 8.011, 20.214], [9.709, 8.177, 16.627], [6.922, 1.647, 13.478], [5.322, 3.851, 13.911], [5.85, 0.149, 17.435], [7.34, 6.112, 11.505], [0.782, 4.551, 20.123], [1.598, 0.997, 14.52], [7.313, -0.266, 14.526], [7.905, 8.405, 12.892], [3.261, 0.471, 16.203], [7.392, 3.46, 14.821], [7.518, 8.02, 15.884], [10.433, 8.208, 12.818], [10.35, -0.227, 11.931], [3.187, 2.545, 14.084], [5.021, 2.054, 13.666]]}, "run_times": ["melt and quench of 2 cells with the learned potential PET-MAD, 64 runs (167 atoms): 3,600 to 5,682 s each on 4 vCPUs (AMD EPYC).", "r²SCAN relaxation, 127 runs (167 atoms): 162 to 1,112 s each on 16 vCPUs (AMD EPYC, Intel Xeon).", "HSE06 single point, 4 runs (167 atoms): 688 to 862 s each on 16 vCPUs (AMD EPYC, Intel Xeon)."]}